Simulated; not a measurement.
{"formula": "Rb3K5Cl8", "space_group": "R-3m", "property": "band gap", "method": {"name": "HSE06, without phonons or spin–orbit coupling, but for the values that name the coupling", "program": "dft"}, "values": {"band_gap_eV": 6.47, "gap_type": "direct", "valence_top_at": "Γ", "conduction_bottom_at": "Γ", "least_direct_gap_eV": 6.47, "band_gap_with_spin_orbit_eV": 6.43}, "structure": {"cell": {"a": 8.981, "c": 22.029}, "sites": [["Rb", "9d", 0.5, 0, 0.5], ["K", "3a", 0, 0, 0], ["K", "3b", 0, 0, 0.5], ["K", "9e", 0.5, 0, 0], ["Cl", "6c", 0, 0, 0.2547], ["Cl", "18h", 0.1637, 0.8363, 0.5864]], "relaxed_in": "r²SCAN+rVV10", "starting_structure": "a calculated one from the Alexandria database"}, "ground_state": {"method": "r²SCAN+rVV10", "program": "dft", "energy_above_hull_meV_per_atom": 6, "band_gap_eV": 5.67, "magnetic_order": "none"}, "notes_on_the_results": {"notes": ["The gap with spin–orbit coupling is HSE06's, less the 0.04 eV that the coupling takes from the gap in r²SCAN on this structure."], "on_the_method": {"known_error": "In our tests on 19 halides to which it gave over 6 eV, HSE06 was 2 eV narrower than the measured gap on average."}}, "run_times": {"this_property": ["HSE06 single point with band energies (16 atoms, 16 k-points, bands at 2 k-points): 26 s on 16 vCPUs (AMD EPYC).", "r²SCAN single point, 2 runs (16 atoms): 6 s (16 k-points) and 14 s (108 k-points) on 4 vCPUs (AMD EPYC).", "r²SCAN single point with band energies (16 atoms, 16 k-points, bands at 35 k-points): 9 s on 16 vCPUs (AMD EPYC).", "r²SCAN single point with band energies (16 atoms, 16 k-points, bands at 3 k-points): 8 s on 4 vCPUs (AMD EPYC).", "r²SCAN+SOC single point with band energies (16 atoms, 16 k-points, with a search for the band edges over many further k-points): 18 s on 16 vCPUs (Intel Xeon).", "Together these used 16 vCPU-minutes.", "Of these, the runs added for a study of the band edges with spin–orbit coupling (methods run: r²SCAN, r²SCAN+SOC) used 9.1 vCPU-minutes.", "A calculation may also rest on runs that weren't added for it."]}}